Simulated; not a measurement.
{"formula": "Ag(O2)F", "space_group": "C222_1", "property": "phonon spectrum", "method": {"name": "harmonic phonons by finite displacements in r²SCAN", "program": "The DFT code for the forces and phonopy 4.13 for the interpolation, with our own scripts for the force constants and sums", "known_error": "In our tests of r²SCAN on magnetic insulators, mostly with a U, the highest optical frequency at Γ, without any longitudinal shift, was typically 1% from the measured one and at worst 35% (17 crystals), and the entropy, which lacks the spins' part, up to 22% too low (4)."}, "notes": ["The force constants are from frozen waves at 6 distinct wavevectors, on a superlattice that is at least 8 Å across.", "The LO–TO splitting is from Born charges and ε∞ found by perturbation theory with PBEsol, on the crystal as relaxed in PBEsol, so the longitudinal modes and the highest frequency are less sure than the rest.", "The sums over the modes are given whether or not the crystal survives to each temperature, and leave out anharmonicity, thermal expansion and the spins' part.", "An instability between the calculated wavevectors could be missed, as could a weak one to a uniform strain.", "The Debye temperature is that of a Debye spectrum with the same mean frequency, and can lie far from the usual one, which rests on the sound waves.", "The dispersion's lines are in the reciprocal axes of the conventional cell, and run from Γ up to the wave that doubles the primitive cell. A point with * is interpolated, which is least sure for the lowest branches, and can make a real mode imaginary. At ζ = 0 the longitudinal modes have their shift for that direction. On a superlattice under 10 Å across, a low mode with * can be off by half or more, as one was in our test of HfVGe. Here the interpolation may well make the lowest modes too soft.", "A negative frequency is an imaginary one.", "Wavevectors q are in the reciprocal axes of the conventional cell. After ≡ comes the shortest equivalent one.", "The remaining notes are on the crystal's structure and ground state.", "Where the moments lie on non-metals, the gap in r²SCAN can be far narrower than a hybrid functional's.", "r²SCAN can choose the wrong magnetic order, or give one to a crystal that really has none."], "caution": "Some of these results are doubtful; see the notes after them.", "structure": {"cell": {"a": 4.325, "b": 12.856, "c": 4.155}, "sites": [["Ag", "4b", 0, 0.1715, 0.25], ["O", "8c", 0.242, 0.0458, 0.546], ["F", "4b", 0, 0.7463, 0.25]], "relaxed_in": "r²SCAN", "starting_structure": "a calculated one from the Open Quantum Materials Database"}, "values": {"has_imaginary_modes": null, "highest_frequency_cm-1": 1414, "optical_frequencies_at_gamma_cm-1": [39, 44, 80, 85, 106, 108, 136, 144, 160, 162, 206, 213, 231, 243, 269, 273, 292, 303, 314, 1303, 1414], "frequencies_at_zone_boundary_cm-1": {"q = (1, 0, 0) ≡ (0, 1, 0)": [11, 11, 46, 54, 68, 71, 74, 89, 113, 136, 141, 162, 163, 211, 221, 236, 264, 269, 270, 296, 308, 315, 1303, 1414], "q = (1/2, 1/2, 1/2)": [11, 11, 63, 63, 70, 70, 119, 119, 132, 132, 154, 154, 163, 163, 208, 208, 254, 254, 302, 302, 324, 324, 1349, 1349], "q = (1/2, 1/2, 0)": [33, 44, 51, 59, 62, 77, 110, 114, 116, 125, 146, 155, 184, 198, 237, 249, 252, 272, 275, 287, 300, 311, 1349, 1378], "q = (0, 0, 1/2)": [46, 46, 54, 54, 69, 69, 110, 110, 123, 123, 143, 143, 200, 200, 236, 236, 258, 258, 286, 286, 307, 307, 1353, 1353], "q = (1, 0, 1/2) ≡ (0, 1, 1/2)": [47, 47, 56, 56, 58, 58, 113, 113, 118, 118, 157, 157, 195, 195, 236, 236, 257, 257, 283, 283, 307, 307, 1353, 1353]}, "dispersion_cm-1": {"(ζ, 0, 0)": {"ζ = 0": [0, 0, 0, 44, 47, 80, 85, 106, 108, 136, 144, 160, 162, 213, 231, 243, 246, 269, 273, 292, 303, 317, 1325, 1414], "ζ = 1/4*": [13, 33, 42, 52, 56, 80, 92, 113, 114, 132, 153, 154, 161, 214, 225, 255, 260, 263, 267, 290, 299, 316, 1334, 1400], "ζ = 1/2*": [37, 44, 52, 57, 61, 78, 108, 114, 116, 125, 145, 156, 187, 196, 237, 249, 254, 272, 279, 282, 298, 311, 1349, 1378], "ζ = 3/4*": [34, 38, 45, 56, 67, 70, 96, 101, 111, 131, 144, 153, 174, 228, 233, 234, 242, 269, 281, 291, 300, 315, 1322, 1400], "ζ = 1": [11, 11, 46, 54, 68, 71, 74, 89, 113, 136, 141, 162, 163, 211, 221, 236, 264, 269, 270, 296, 308, 315, 1303, 1414]}, "(0, ζ, 0)": {"ζ = 0": [0, 0, 0, 39, 44, 80, 85, 106, 114, 136, 144, 160, 162, 206, 213, 243, 260, 273, 292, 292, 303, 314, 1303, 1414], "ζ = 1/4*": [-3, 6, 23, 40, 45, 79, 83, 104, 114, 136, 144, 161, 161, 207, 214, 243, 260, 272, 289, 292, 304, 314, 1303, 1414], "ζ = 1/2*": [3, 10, 42, 43, 48, 76, 80, 99, 114, 136, 142, 161, 162, 208, 216, 241, 262, 269, 283, 293, 306, 315, 1303, 1414], "ζ = 3/4*": [8, 11, 45, 51, 60, 73, 76, 93, 114, 136, 141, 161, 163, 210, 219, 238, 265, 266, 276, 295, 308, 315, 1303, 1414], "ζ = 1": [11, 11, 46, 54, 68, 71, 74, 89, 113, 136, 141, 162, 163, 211, 221, 236, 264, 269, 270, 296, 308, 315, 1303, 1414]}, "(0, 0, ζ)": {"ζ = 0": [0, 0, 0, 39, 50, 80, 85, 106, 108, 136, 144, 160, 162, 206, 228, 231, 257, 269, 273, 297, 303, 314, 1303, 1414], "ζ = 1/8": [11, 18, 24, 47, 51, 79, 88, 108, 109, 134, 143, 158, 174, 209, 229, 233, 262, 266, 279, 289, 304, 313, 1306, 1409], "ζ = 1/4*": [20, 38, 43, 50, 63, 74, 96, 106, 112, 131, 146, 151, 180, 213, 224, 235, 255, 262, 283, 288, 307, 312, 1317, 1394], "ζ = 3/8*": [35, 49, 50, 52, 70, 71, 101, 110, 120, 125, 144, 146, 190, 208, 230, 237, 252, 268, 275, 292, 307, 308, 1333, 1375], "ζ = 1/2": [46, 46, 54, 54, 69, 69, 110, 110, 123, 123, 143, 143, 200, 200, 236, 236, 258, 258, 286, 286, 307, 307, 1353, 1353]}}, "density_of_states": {"bin_width_cm-1": 100, "percent_of_modes": [27, 29, 27, 10, 0, 0, 0, 0, 0, 0, 0, 0, 0, 8, 1]}, "mean_frequency_cm-1": 264, "mean_frequency_by_element_cm-1": {"Ag": 94, "O": 371, "F": 219}, "debye_temperature_of_the_mean_frequency_K": 506, "widest_gap_cm-1": 979, "branch_groups": [{"branches": 22, "range_cm-1": [0, 324], "kinetic_energy_percent": {"O": 45, "Ag": 27, "F": 27}}, {"branches": 2, "range_cm-1": [1303, 1414], "kinetic_energy_percent": {"O": 100}}], "zero_point_energy_meV_per_atom": 49.0, "vibrational_free_energy_meV_per_atom": {"50 K": 48, "100 K": 43, "200 K": 22, "298 K": -9, "600 K": -143, "1000 K": -378}, "vibrational_entropy_J_per_K_mol_atoms": {"50 K": 6.0, "100 K": 13.8, "200 K": 25.9, "298 K": 34.2, "600 K": 50.0, "1000 K": 62.1}, "isochoric_heat_capacity_J_per_K_mol_atoms": {"50 K": 8.0, "100 K": 14.6, "200 K": 19.9, "298 K": 21.5, "600 K": 23.4, "1000 K": 24.3}, "isochoric_specific_heat_at_298_K_J_per_g_K": 0.542, "mean_on_site_force_constant_N_per_m": {"Ag": 84, "O": 319, "F": 60}, "rms_displacement_along_one_axis_at_298_K_Å": null, "rms_displacement_along_one_axis_at_0_K_Å": null, "rms_displacement_by_axis_at_298_K_Å": null}, "ground_state": {"method": "r²SCAN", "program": "dft", "energy_above_hull_meV_per_atom": 69, "magnetic_order": "antiferromagnetic"}, "notes_on_the_results": {"notes": ["No mode is imaginary at the wavevectors that were calculated. Between them the interpolation dips to 9i cm⁻¹ in a few modes, which is probably its own error. Calculated directly at q = (0, 0, 1/8), where it gave 5i, the lowest mode is 11 cm⁻¹.", "The mode of 11 cm⁻¹ at q = (1/2, 1/2, 1/2) is within the calculation's noise of zero, and so might be imaginary.", "The optical frequencies at Γ are without the shift of the longitudinal modes, which takes none above the highest.", "The zone's boundary is listed only where a wave doubles the cell. The softest mode there has 83% of its kinetic energy on Ag, and moves the atoms mostly along a. Ag moves furthest.", "The displacements are unsettled and may be far off, and the sums at 50 to 200 K are less sure than the rest, since they rest on the longest waves, which the interpolation makes too soft.", "The forces are those of its calculated antiferromagnetic order at 0 K.", "The remaining notes are on the crystal's structure and ground state.", "The crystal's relaxation began in space group P2_1 with 8 atoms in the primitive cell, and ended within 0.03 Å of the higher symmetry of space group C222_1.", "Only estimates put some other structures of this formula higher, so one may still be lower. They rest partly on a stored DFT result in the DFT code's r²SCAN+D3, shifted by a fit to the scale of the DFT code's r²SCAN, and partly on a structure that a learned potential relaxed, and DFT didn't."]}, "run_times": {"this_property": ["r²SCAN single point, 2 runs (8 atoms, spin-polarised): 24 s (192 k-points) and 42 s (320 k-points) on 4 vCPUs (AMD EPYC).", "r²SCAN single point, 63 runs (spin-polarised): from 9 s (8 atoms, 192 k-points) to 2.0 min (64 atoms, 40 k-points) on 16 vCPUs (AMD EPYC), summing to 27 min.", "PBEsol single point, 2 runs (8 atoms): 10 s (72 k-points, spin-polarised) and 23 s (384 k-points) on 4 vCPUs (AMD EPYC).", "PBEsol relaxation, 4 runs (8 atoms): from 9 s (192 k-points, 2 steps) to 38 s (196 k-points, spin-polarised, 12 steps) on 16 vCPUs (AMD EPYC), summing to 90 s.", "PBEsol single point with band energies (8 atoms, 192 k-points, bands at 522 k-points): 14 s on 16 vCPUs (AMD EPYC).", "PBEsol single point with band energies (8 atoms, 192 k-points, bands at 45 k-points): 16 s on 4 vCPUs (AMD EPYC).", "PBEsol DFPT permittivity and Born charges with their ground state (8 atoms, 192 k-points, further k-points of its own for the field's response): 12 s on 16 vCPUs (AMD EPYC).", "phonopy, phonon spectrum and thermal properties from given force constants (8 atoms): 2 s on 4 vCPUs (AMD EPYC).", "phonopy, phonon density of states from given force constants (8 atoms): 2 s on 4 vCPUs (AMD EPYC).", "phonopy, phonon dispersion from given force constants (8 atoms): 1 s on 4 vCPUs (AMD EPYC).", "Together these used 7.9 vCPU-hours."]}}